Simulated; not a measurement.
{"formula": "UOICl", "space_group": "R3m", "property": "Bader charges", "method": {"name": "r²SCAN+rVV10, with Bader's analysis of the density", "program": "our DFT code", "known_error": "In our tests on over 100 crystals, our DFT code's and VASP's mean charges of an element differed by 0.01 e in the median, and by about 0.3 e at most, in perchlorates, where our DFT code's match a calculation with all the electrons."}, "notes": ["A Bader charge is not an oxidation state: in a salt it's usually smaller, and in an alloy it also counts how the atoms share the space.", "Our own script averages the atoms' charges, and gives any maximum of the density on a bond between two like atoms of a non-metal or metalloid to those atoms.", "The values leave out spin–orbit coupling.", "The remaining notes are on the crystal's structure and ground state.", "A partly filled 5f shell has several states in r²SCAN, and a calculation can end in one that is up to 0.1 eV per atom above the lowest, with another gap and another ranking of the magnetic orders.", "The ground state's moments on uranium are the spins alone, without the orbital moments that spin–orbit coupling brings. The real moments on uranium, and their order, may be quite different, or they may vanish.", "r²SCAN puts the filled 5f levels of uranium too high and the empty ones too low, so the real gap may be much wider than r²SCAN's, as it was by 1.5 to 2 eV in our tests of three dioxides.", "The ground state's two gaps alone don't show whether spin–orbit coupling has inverted the bands.", "With spin–orbit coupling a gap in r²SCAN+rVV10 is usually too narrow, unless the bands are inverted, so it needn't be nearer the real one than the gap without.", "r²SCAN+rVV10 can choose the wrong magnetic order, or give one to a crystal that really has none."], "caution": "The crystal's structure or ground state is in some doubt; see the notes after the results.", "values": {"mean_charges_e": {"U": 2.4, "O": -1.23, "I": -0.5, "Cl": -0.67}, "mean_basin_volumes_Å3": {"U": 18.0, "O": 11.6, "I": 39.7, "Cl": 29.2}}, "structure": {"cell": {"a": 3.928, "c": 22.156}, "sites": [["U", "3a", 0, 0, 0], ["O", "3a", 0, 0, 0.3338], ["I", "3a", 0, 0, 0.772], ["Cl", "3a", 0, 0, 0.5832]], "relaxed_in": "r²SCAN+rVV10", "starting_structure": "a calculated one from the Alexandria database"}, "ground_state": {"method": "r²SCAN+rVV10", "program": "our DFT code", "energy_above_hull_meV_per_atom": 35, "magnetic_order": "ferromagnetic", "kind_of_order_is_decided_in_this_method": false}, "notes_on_the_results": {"notes": ["The remaining notes are on the crystal's structure and ground state.", "The magnetic order is undecided, since an order that lay near or below parallel spins in rougher runs has no final run on this structure.", "A distortion to a lower symmetry strains the crystal by up to 1.2% and shifts atoms by up to 0.08 Å, which is averaged out in the structure that is given."]}, "run_times": {"this_property": ["Our DFT code, r²SCAN+rVV10 single point with Bader charges (16 atoms, 128 k-points, spin-polarised): 6.9 min on 16 vCPUs (Intel Xeon)."]}}